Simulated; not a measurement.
{"formula": "La2MoO6", "space_group": "I-42m", "property": "Raman spectrum", "method": {"name": "harmonic modes at Γ, from force constants, Born charges and Raman tensors by perturbation theory in r²SCAN, with Placzek's formula for a powder's areas at 532 nm and 300 K, off resonance", "program": "The DFT code, with our own scripts for the modes, their symmetries and their areas", "known_error": "In our tests on 40 insulators, half of 110 measured Raman lines were met within 1.4%, and nine in ten within 7%; the line of largest area was the one that is measured strongest in 8 of 10 crystals (whose spectra we took from memory), and no efficiency was set against a measured one."}, "notes": ["Strongest means of largest area. Widths aren't calculated, and a narrow line may stand taller.", "Only a few kinds of bond are examined in naming a mode's motion, so it may also stretch others.", "Wavevectors q are in the reciprocal axes of the conventional cell.", "The remaining notes are on the crystal's structure and ground state.", "A real form can lie above another if it is made at high pressure or temperature. DFT can also misrank two forms, as r²SCAN puts rutile above anatase, and hcp Co above bcc.", "In a wide-gap oxide of Ti, V, Nb, Ta, Mo or W, the gap in r²SCAN is typically 0 to 15% below the measured edge of absorption, by our tests."], "caution": "Some of these results are doubtful; see the notes after them.", "values": {"lines_allowed_by_symmetry": 16, "strongest_line_cm-1": 954, "strongest_line_percent_of_area": 30, "strongest_line_efficiency_1e-9_per_cm_per_sr": 290, "total_efficiency_1e-9_per_cm_per_sr": 990, "lines": [{"frequency_cm-1": 48, "symmetry": "E", "area_percent_of_strongest": null, "kinetic_energy_and_motion": "O 47%, La 28%, Mo 25%"}, {"frequency_cm-1": 104, "symmetry": "E", "area_percent_of_strongest": 2, "kinetic_energy_and_motion": "O 71%, La 29%; turns MoO₄ groups"}, {"frequency_cm-1": 140, "symmetry": "E", "area_percent_of_strongest": 3, "kinetic_energy_and_motion": "La 72%, O 25%"}, {"frequency_cm-1": 164, "symmetry": "B2", "area_percent_of_strongest": 2, "kinetic_energy_and_motion": "La 36%, O 33%, Mo 31%; shifts MoO₄ groups"}, {"frequency_cm-1": 199, "symmetry": "A1", "area_percent_of_strongest": 12, "kinetic_energy_and_motion": "La 97%"}, {"frequency_cm-1": 256, "symmetry": "E", "area_percent_of_strongest": 40, "kinetic_energy_and_motion": "O 68%, Mo 30%; bends MoO₄ groups"}, {"frequency_cm-1": 276, "symmetry": "B1", "area_percent_of_strongest": 54, "kinetic_energy_and_motion": "O 100%; stretches La–O"}, {"frequency_cm-1": 276, "symmetry": "E", "area_percent_of_strongest": "<1", "kinetic_energy_and_motion": "O 90%; stretches La–O"}, {"frequency_cm-1": 308, "symmetry": "B2", "area_percent_of_strongest": 3, "kinetic_energy_and_motion": "O 73%, Mo 26%; bends MoO₄ groups"}, {"frequency_cm-1": 337, "symmetry": "B1", "area_percent_of_strongest": 8, "kinetic_energy_and_motion": "O 100%; bends MoO₄ groups"}, {"frequency_cm-1": 347, "symmetry": "A1", "area_percent_of_strongest": 18, "kinetic_energy_and_motion": "O 97%; bends MoO₄ groups"}, {"frequency_cm-1": 380, "symmetry": "E", "area_percent_of_strongest": 55, "kinetic_energy_and_motion": "O 100%; stretches La–O"}, {"frequency_cm-1": 401, "symmetry": "B2", "area_percent_of_strongest": "<1", "kinetic_energy_and_motion": "O 94%; stretches La–O"}, {"frequency_cm-1": 798, "symmetry": "E", "area_percent_of_strongest": 35, "kinetic_energy_and_motion": "O 80%, Mo 20%; stretches Mo–O antisymmetrically"}, {"frequency_cm-1": 881, "symmetry": "B2", "area_percent_of_strongest": 3, "kinetic_energy_and_motion": "O 79%, Mo 21%; stretches Mo–O antisymmetrically"}, {"frequency_cm-1": 954, "symmetry": "A1", "area_percent_of_strongest": 100, "kinetic_energy_and_motion": "O 100%; stretches Mo–O symmetrically"}], "optical_modes_by_where_symmetry_allows_them": {"Raman": "3A1 + 2B1", "Raman and infrared": "4B2 + 7E", "neither Raman nor infrared": "A2"}, "mean_electronic_permittivity": 3.87}, "structure": {"cell": {"a": 4.289, "c": 16.211}, "sites": [["La", "4e", 0, 0, 0.3202], ["Mo", "2a", 0, 0, 0], ["O", "4d", 0, 0.5, 0.25], ["O", "8i", 0.231, 0.231, 0.0662]], "relaxed_in": "r²SCAN", "starting_structure": "a calculated one from the Materials Project"}, "ground_state": {"method": "r²SCAN", "program": "dft", "energy_above_hull_meV_per_atom": 84, "magnetic_order": "none"}, "notes_on_the_results": {"notes": ["Its lines under 50 cm⁻¹ aren't counted among the strongest, in the shares or in the efficiencies. They lie close to the laser's own line, and their areas go nearly as the inverse square of an unsure frequency. As calculated, and in percent of the strongest line above 50 cm⁻¹, the area is 8 at 48 cm⁻¹.", "In the vibration at 954 cm⁻¹, with the largest move of an atom taken as 0.1 Å, the first-order changes of length include +0.10 Å for Mo–O (1.76 Å long) and −0.10 to 0.00 Å for La–O (2.43 to 2.46 Å long, and changing most at 2.46).", "For the three strongest lines above 50 cm⁻¹, the sites with at least 15% of the kinetic energy are: O2 (100%) in the A1 line at 954 cm⁻¹; O1 (100%) in the E line at 380 cm⁻¹; O1 (90%) in the B1 line at 276 cm⁻¹. An element's sites are numbered in the structure's order.", "Polar modes are given at their transverse frequencies, with only the Raman area that is scattered within about 15 cm⁻¹ of those. Their longitudinal and oblique waves scatter at other frequencies, up to 967 cm⁻¹, and are left out of the lines, the total and the shares.", "Its harmonic spectrum, by frozen waves, has a mode of 93i cm⁻¹ at q = (1/2, 1/2, 0), so the crystal may distort at 0 K, and all of this is for the undistorted structure.", "The remaining notes are on the crystal's structure and ground state.", "The crystal lies 84 meV per atom above another structure of this formula, one from the Materials Project in space group I4_1/acd."]}, "run_times": {"this_property": ["r²SCAN DFPT Γ-point phonons, permittivity and Born charges with their ground state (9 atoms, 64 k-points, further k-points of its own for the field's response): 13 s on 16 vCPUs (AMD EPYC).", "r²SCAN DFPT Raman tensors and χ⁽²⁾ with their ground state (9 atoms, 4×4×4 k-mesh, further k-points of its own for the field's response): 18 s on 16 vCPUs (AMD EPYC).", "Together these used 8.3 vCPU-minutes."]}}